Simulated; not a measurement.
{"property": "adsorption energy", "adsorbate": "HfCp2Me2", "adsorbate_name": "bis(cyclopentadienyl)dimethylhafnium", "adsorbate_formula": "C12H16Hf", "surface": "bare Cu₂O(111)", "series": ["Adsorption of compounds of Hf on bare Cu₂O(111), changing the ligands", "Adsorption of HfCp2Me2 on bare oxides, changing the oxide"], "definition": "The energy of the slab with one adsorbate, less those of the relaxed clean slab and the free adsorbate, so that a negative one means binding. It has no zero-point, thermal or spin–orbit term.", "method": "Plane-wave PAW DFT in our DFT code, with a dipole correction and Gaussian smearing of 0.01 eV, extrapolated to none. r²SCAN+rVV10 relaxed the slabs at a cutoff of 570 eV with the Γ point. rev-vdW-DF2, RPBE-D3, HSE06-D3 and ωB97M-V are self-consistent single points on those structures, at 510 eV (570 for ωB97M-V). D3 is the dftd3 library's, with zero damping for RPBE and Becke–Johnson damping for HSE06. VASP 6.6.1 repeated the main single points at 600 eV, from two starts of the spins and with a free moment. The free adsorbate is in a box, at Γ, relaxed from a conformer that the learned potential OrbMol chose. Our DFT code's cutoffs are the middle of a smooth edge, and its single points have its search for lower electronic states. The slab's runs have no spin, and that with the adsorbate was tested for a magnetic state.", "slab": "The slab was cut from the bulk crystal, with 4 trilayers, of which the lowest 2 are held. Its back is bare and relaxed. Its cell has 32 O and 64 Cu, and one adsorbate on one side, which is 0.81 per nm².", "search": "The learned potential PET-MAD with D3 and another learned potential proposed poses from 240 starts and 48 further moves. DFT took a few steps in 17 trials, and went on to relax 5. The search was for the whole molecule, and didn't look for its reactions, whose products may lie much lower. A further search with PET-MAD, from 80 more starts, let the molecule's ligands slip on its metal, and DFT's trials include its best whole poses. Starts were put in contact, so a barrier may lie between the gas and a structure here.", "known_errors": "Against 25 measured energies of small molecules on bare MgO, TiO₂ and ZnO, r²SCAN+rVV10 passed our check. It missed them by 0.12 eV on average (20% of their mean), always binding too strongly, and changes between like cases by 0.08 eV (23%). The other methods' errors in the energies were 9% in rev-vdW-DF2, 17% in RPBE-D3, 24% in HSE06-D3 and 19% in ωB97M-V. None of those adsorbates had Hf, so this case counts as unchecked. In 76 adsorptions of molecules on silicon and, less often, its oxide and nitride, mostly weak ones, the mean differences from our values corrected to CCSD(T) were 8% (0.05 eV) for r²SCAN+rVV10, 10% for rev-vdW-DF2, 12% for ωB97M-V, 15% for RPBE-D3 and 17% for HSE06-D3. In 70 random cases, two searches that were at least as thorough as this one differed by over 0.05 eV in five (by up to 1.2 eV, or about 50%), and in a sixth only one of them found a minimum with the molecule whole. So a lower structure is missed in a few per cent or more. In 25 cases, 1.3 to 2 times the area moved the energy by 0.02 eV on average (1%), and 0.19 at most. In 27 cases on nine crystalline faces, a slab half as thick again moved it by 0.01 eV on average (1%) and 0.08 at most, but on rutile TiO₂(110) the thickness moved it by up to 0.3 eV (12%).", "notes": ["This is the stoichiometric face, whose singly bonded Cu have sunk sideways, 1.6 Å from their sites, and move easily. A face without them may be more stable, and wasn't tried.", "The energies here count from a higher, metastable form."], "adsorption_energy_eV": {"r²SCAN+rVV10": -1.75, "rev-vdW-DF2": -1.48, "RPBE-D3": -1.93, "HSE06-D3": -2.13, "ωB97M-V": -1.97, "r²SCAN+rVV10 in VASP": -1.81}, "agreement": "The 5 functionals agree on the sign. They span 0.65 eV, or 37% of r²SCAN+rVV10's value.", "lower_product_from_another_start": {"about": "So in r²SCAN+rVV10 the whole adsorbate is at best metastable. The barrier to this wasn't calculated and may be high, and other products may lie lower.", "binding": "It is split into C11H13Hf (bonded to the surface's Cu and O) and CH3 (bonded to the surface's Cu). Within the adsorbate 1 Hf–C bond opened.", "energy_from_the_same_zero_eV": {"r²SCAN+rVV10": -2.98, "rev-vdW-DF2": -2.51, "RPBE-D3": -2.96, "HSE06-D3": -3.25, "ωB97M-V": -3.02}}, "log10_of_the_desorption_rate_per_s": {"about": "Only an estimate, which takes the binding energy for the barrier. Its prefactor of 1e16 per second is assumed, and could be off by two or three powers of ten. Each 0.1 eV of error in the energy is about another, and r²SCAN+rVV10 mostly binds too strongly, so the true rate is probably higher, and may lie outside the range. A reaction may come first.", "150 °C": {"r²SCAN+rVV10": -5, "range_over_the_functionals": [-9, -2]}, "300 °C": {"r²SCAN+rVV10": 1, "range_over_the_functionals": [-3, 3]}}, "in_r²SCAN+rVV10": {"geometry": {"about": "A bond here is a distance within 0.4 Å of the sum of two covalent radii, or 0.3 Å with H.", "binding": "2 of its C are each bonded to 1 Cu of the surface; 2 of its H are each bonded to 1 Cu of the surface.", "bonds_to_the_surface": {"adsorbate C (which had bonds to 3 H and 1 Hf) to surface Cu (which had bonds to 1 O)": {"ang": [2.13, 2.17], "bond_index_ICOBI": [0.23, 0.21]}, "adsorbate H (which had bonds to 1 C) to surface Cu (which had bonds to 1 O)": {"ang": [1.87, 1.91], "bond_index_ICOBI": [0.06, 0.04]}}, "height_of_its_lowest_C_over_the_outermost_O_ang": 1.5, "its_most_changed_bonds_free_and_adsorbed_ang": {"Hf–C": [[2.242, 2.317], [2.242, 2.308], [2.525, 2.466], [2.525, 2.485]], "C–H": [[1.095, 1.115], [1.095, 1.109], [1.095, 1.1], [1.078, 1.083]]}, "largest_move_in_the_slab_but_for_H_ang": {"Cu": 1.54}, "shortest_distance_to_its_periodic_images_ang": 6.06}, "parts_of_the_energy_eV": {"straining_the_slab": 0.89, "straining_the_adsorbate": 0.44, "between_its_periodic_images_without_the_slab": -0.01, "joining_the_two_in_those_shapes": -3.07}, "rVV10's_term_within_the_whole_eV": -0.7, "bader_charges_e": {"net_on_the_adsorbate's_atoms": 0.22, "at_its_closest_bonds_before_and_after": {"adsorbate C (which had bonds to 3 H and 1 Hf)": [-0.46, -0.58], "adsorbate H (which had bonds to 1 C)": [-0.03, -0.01], "surface Cu (which had bonds to 1 O)": [0.32, 0.53]}}, "dipole_of_the_free_adsorbate_debye": 1.79, "shift_of_the_vacuum_level_on_adsorption_eV": -1.73, "other_relaxed_structures": [{"binding": "2 of its C are each bonded to 1 Cu of the surface; 1 of its H is bonded to 1 Cu of the surface.", "closest_bonds": ["adsorbate C (which had bonds to 3 H and 1 Hf) to surface Cu (which had bonds to 1 O), 2.13 Å", "adsorbate C (which had bonds to 3 H and 1 Hf) to surface Cu (which had bonds to 1 O), 2.17 Å"], "energy_from_the_same_zero_eV": -1.75}], "structure": {"about": "In Å, from the slab's nearest atom, with z along the outward normal.", "cell_ang": [[11.965, 0.0, 0.0], [-5.982, 10.362, 0.0], [0.0, 0.0, 30.0]], "adsorbate": ["Hf 1.29 2.26 3.38", "C 3.78 1.86 3.14", "C 3.55 2.47 4.40", "C 2.83 1.56 5.20", "C 2.58 0.41 4.42", "C 3.18 0.59 3.15", "H 4.33 2.31 2.32", "H 3.89 3.45 4.70", "H 2.51 1.72 6.22", "H 2.03 -0.47 4.74", "H 3.17 -0.13 2.34", "C 0.39 3.51 5.31", "C -0.10 4.20 4.18", "C -1.00 3.34 3.49", "C -1.08 2.13 4.21", "C -0.22 2.22 5.33", "H 1.09 3.89 6.03", "H 0.17 5.19 3.87", "H -1.48 3.55 2.55", "H -1.68 1.27 3.94", "H -0.06 1.45 6.07", "C 0.38 0.61 2.05", "H 1.19 0.65 1.28", "H -0.59 0.99 1.73", "H 0.34 -0.38 2.51", "C 1.95 3.99 1.98", "H 2.55 4.74 2.50", "H 0.98 4.36 1.61", "H 2.56 3.38 1.28"], "nearest_atoms_of_the_slab": ["Cu 0.00 0.00 0.00", "Cu 2.18 4.75 0.01", "Cu 2.75 -0.10 -0.34", "O -0.67 2.97 0.34", "Cu 4.23 2.69 -0.35", "O 2.64 1.75 -0.55", "O 2.64 -1.70 0.52", "O 5.66 3.46 0.47", "Cu 0.88 2.47 -0.54", "Cu -0.82 4.66 -0.27", "Cu -2.19 2.16 -0.18", "Cu 0.86 7.33 -0.03", "Cu 1.15 -2.45 -0.19", "O -0.68 6.47 -0.56", "O 2.40 5.18 -1.80", "Cu 6.97 2.40 -0.13", "O -0.60 -0.03 -1.79", "Cu 3.96 -2.73 -0.12", "Cu -3.45 4.19 -0.59", "O 2.35 8.11 0.61", "O -3.69 1.18 -0.57"]}}, "orbital_levels_from_the_vacuum_eV": {"about": "A thin slab's edges differ from a thick crystal's, and may be those of either face. An empty level within 1.2 eV of the vacuum is left out.", "r²SCAN+rVV10": {"clean_slab_over_the_whole_zone": {"highest_filled": -5.16, "lowest_empty": -4.29}, "free_adsorbate": {"highest_filled": -5.95, "lowest_empty": -1.53}, "with_the_adsorbate_on_the_mesh": {"highest_filled": -3.46, "lowest_empty": -2.53, "shares_of_those_on_the_adsorbate": [0.0, 0.01]}}, "HSE06": {"clean_slab_over_the_whole_zone": {"highest_filled": -5.8, "lowest_empty": -3.76}, "free_adsorbate": {"highest_filled": -6.48}, "with_the_adsorbate_on_the_mesh": {"highest_filled": -4.11, "lowest_empty": -2.0, "shares_of_those_on_the_adsorbate": [0.0, 0.01]}}}, "runs_below": "They are those on the slab with its adsorbate, and any that ran out of memory. The references' had like inputs, and are left out with their warnings. The first steps were stopped after six on purpose, which our DFT code can call a failure.", "run_times": ["relaxations with a learned potential, and not DFT (125 atoms): 46 s on one shared H100.", "search for poses with the learned potential PET-MAD-S 1.6.0 and D3, 2 runs (125 atoms): 1,361 to 2,392 s each on 16 vCPUs (AMD EPYC, Intel Xeon).", "r²SCAN+rVV10 first steps from several poses in our DFT code, 5 runs (125 atoms): 288 to 990 s each on 8 vCPUs (AMD EPYC, Intel Xeon).", "r²SCAN+rVV10 relaxation in our DFT code, 7 runs (125 atoms): 172 to 1,033 s each on 8 vCPUs (AMD EPYC, Intel Xeon).", "r²SCAN+rVV10 single point in our DFT code, 3 runs (125 atoms): 301 to 753 s each on 8 vCPUs (AMD EPYC, Intel Xeon).", "rev-vdW-DF2 and RPBE single points in our DFT code, 2 runs (125 atoms): 102 to 108 s each on 8 vCPUs (Intel Xeon).", "HSE06 single point in our DFT code, 2 runs (125 atoms): 792 to 1,042 s each on 8 vCPUs (AMD EPYC).", "run in our DFT code that needed more memory, 2 runs: 746 to 876 s each on 8 vCPUs (AMD EPYC).", "ωB97M-V single point in our DFT code, 2 runs (125 atoms): 1,317 to 1,803 s each on 16 vCPUs (AMD EPYC)."]}